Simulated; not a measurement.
{"formula": "CoBr2", "space_group": "P-3m1", "property": "relaxed structure and ground state", "method": {"name": "PBE+D3", "program": "dft", "in_general": "The crystal is relaxed with density functional theory in a plane-wave PAW code, using PBE+D3, with spin. That is PBE, a GGA functional, with the D3(BJ) correction for dispersion forces. DFT starts from a learned potential's guess (PET-MAD or PET-OMat) where that lies near the starting structure, and from the starting structure too where the guess goes far. A few collinear magnetic orders are tried wherever a moment survives, and the relaxation keeps the starting symmetry unless such an order lowers it. All this is at 0 K, for perfectly ordered crystals, without zero-point energy, spin–orbit coupling or a Hubbard U."}, "caution": "Some of these results are doubtful; see the notes after them.", "structure": {"cell": {"a": 3.694, "c": 6.008}, "sites": [["Co", "1a", 0, 0, 0], ["Br", "2d", "1/3", "2/3", 0.2383]], "relaxed_in": "PBE+D3", "starting_structure": "a calculated one from the Materials Project", "before_relaxation": {"space_group": "P-3m1", "cell": {"a": 3.743, "c": 6.413}, "sites": [["Co", "1a", 0, 0, 0], ["Br", "2d", "1/3", "2/3", 0.222]]}}, "values": {"volume_Å3_per_atom": 23.67, "density_g_per_cm3": 5.12, "formation_energy_eV_per_atom": -0.296, "band_gap_eV": 0.33, "least_direct_gap_eV": 0.35, "magnetic_order": "antiferromagnetic", "net_spin_moment_μB_per_formula_unit": 0.0, "largest_atomic_spin_moment_μB": 2.45}, "measured": ["Measured at an unlisted temperature: a = 3.728 Å and c = 6.169 Å (Wilkinson et al., Physical Review, 1959; COD 9016149). The relaxed volume is 4.4% smaller. Only the cell is compared, since that entry's coordinates are uncertain."], "notes_on_the_results": {"notes": ["Relaxed CoBr₂: space group P-3m1, 3 atoms in the primitive cell, 23.67 Å³ per atom, 5.12 g/cm³", "Neighbours: Co has 6 Br at 2.57 Å [CoBr₆ octahedron]. Br has 3 Co at 2.57 Å. The shortest Co–Co distance is 3.69 Å.", "The strongest bonds, judged by their lengths, form layers, and the shortest contact between those is Br–Br at 3.80 Å.", "Formation energy: −0.296 eV per atom, from ferromagnetic hcp Co (space group P6_3/mmc) and solid Br₂ (space group Cmce).", "D3's coefficients for Co aren't steady in this crystal. As its lengths go from 85% to 102%, their change moves D3's energy by 29 meV per atom, by the program s-dftd3. In our tests of HSE06+D3, crystals in which it moved by over 8 meV per atom typically came out 2% larger in volume than in r²SCAN+rVV10, and others 3% smaller. So this cell and its energy may be false.", "Magnetism: antiferromagnetic, with no net moment. Spins are parallel out to 3.69 Å, and opposed in all of the Co–Co pairs at 6.01 Å and in none at 6.40 Å. The spins form alternating (001) layers, 6.0 Å apart. The moments within atomic spheres, whose radii are about 0.4 of each atom's shortest bond and so grow with it, are Co ±2.45, Br ±0.17 μB.", "This is the lowest state found from seven collinear starts. On the structure relaxed from parallel spins, rougher runs with fewer k-points give the states these energies in meV per Co, by the share of Co–Co pairs that are opposed: this order (none at 3.70 Å, all at 6.07 Å and none at 6.40 Å), −10.3; 2/3 at 3.70 Å, none at 6.07 Å and 1/3 at 6.40 Å, −3.3; parallel, 0; 2/3 at 3.70 Å, none at 6.07 Å and 2/3 at 6.40 Å, +2.4. With each relaxed and with the full k-points, this state lies 11.1 meV per Co below parallel spins. The list leaves out further states, from +4.4 up.", "Band gap (PBE+D3): 0.33 eV, indirect. The least direct gap is 0.35 eV. That is in the zone of the magnetic cell, which is twice as large as the crystal's primitive cell and folds its bands."], "on_the_method": {"caveats": ["D3's coefficients for Co aren't steady in this crystal. As its lengths go from 85% to 102%, their change moves D3's energy by 29 meV per atom, by the program s-dftd3. In our tests of HSE06+D3, crystals in which it moved by over 8 meV per atom typically came out 2% larger in volume than in r²SCAN+rVV10, and others 3% smaller. So this cell and its energy may be false.", "D3's coefficients change steeply with this crystal's size, which may have given it a false cell, energy, modulus or magnetic order."]}}, "run_times": {"this_calculation": ["PBE+D3 single point, 10 runs: from 1 s (3 atoms, 196 k-points, light settings) to 23 s (6 atoms, 96 k-points, spin-polarised, light settings) on 4 vCPUs, summing to 84 s.", "PBE+D3 relaxation, 4 runs (3 atoms, spin-polarised): from 5 s (288 k-points, 2 steps) to 23 s (288 k-points, 11 steps) on 4 vCPUs, summing to 47 s.", "PBE+D3 relaxation, 3 runs (spin-polarised): from 30 s (6 atoms, 432 k-points, 9 steps) to 3.3 min (12 atoms, 72 k-points, 20 steps) on 16 vCPUs (Intel Xeon), summing to 4.3 min.", "PBE+D3 single point with band energies, 2 runs (6 atoms, 432 k-points, spin-polarised): 10 s (bands at 18 k-points) and 17 s (bands at 116 k-points) on 4 vCPUs (Intel Xeon).", "s-dftd3, D3 dispersion energies at several volumes (3 atoms): 1 s on 4 vCPUs (AMD EPYC).", "Together these used 80 vCPU-minutes."]}}